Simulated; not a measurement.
{"formula": "K2BaYF8", "space_group": "I-4m2", "property": "electric field gradients and quadrupole couplings", "method": {"name": "r²SCAN", "program": "dft", "known_error": "In our tests on 74 crystals, none a known magnet or with a U, 83 quadrupole couplings lay typically 10% from the measured ones, but small ones can be far off, and in four salts with nearly degenerate d orbitals Fe's Mössbauer splittings were mostly 1.6 to 3 times too large."}, "notes": ["The gradients are for atoms at rest. Vzz is the tensor's principal value of largest size. A coupling is the size of eQVzz/h, for the isotope's tabulated quadrupole moment Q (Stone, IAEA, INDC(NDS)-0833, 2021). A site's number counts its element's sites in the structure's order.", "The gradients are those of the magnetic state, whose order, uneven filling of the orbitals or slight distortion can give a site a gradient or an asymmetry that the structure's symmetry forbids. Where it makes a site's atoms differ, the largest is given. An NQR line leaves out the hyperfine field of that order, which would split it.", "The remaining notes are on the crystal's structure and ground state.", "r²SCAN can give a metal moments that are too large, or that the real one lacks, and can choose the wrong order."], "caution": "Some of these results are doubtful; see the notes after them.", "structure": {"cell": {"a": 6.036, "c": 11.531}, "sites": [["K", "2a", 0, 0, 0], ["K", "2c", 0, 0.5, 0.25], ["Ba", "2b", 0, 0, 0.5], ["Y", "2d", 0, 0.5, 0.75], ["F", "16j", 0.2184, 0.2778, 0.6371]], "relaxed_in": "r²SCAN", "starting_structure": "a calculated one from the Alexandria database"}, "values": {"sites": {"K1": {"Vzz_1e21_V_per_m2": -0.76, "asymmetry": 0.0, "Vzz_axis": "along c", "isotope": "39K", "quadrupole_coupling_size_MHz": 1.11, "highest_NQR_line_MHz": 0.557}, "K2": {"Vzz_1e21_V_per_m2": 2.51, "asymmetry": 0.0, "Vzz_axis": "along c", "isotope": "39K", "quadrupole_coupling_size_MHz": 3.66, "highest_NQR_line_MHz": 1.83}, "Ba": {"Vzz_1e21_V_per_m2": -4.38, "asymmetry": 0.0, "isotope": "137Ba", "quadrupole_coupling_size_MHz": 25.0, "highest_NQR_line_MHz": 12.5}, "Y": {"Vzz_1e21_V_per_m2": 1.08, "asymmetry": 0.0}, "F": {"Vzz_1e21_V_per_m2": 4.78, "asymmetry": 0.69}}}, "ground_state": {"method": "r²SCAN", "program": "dft", "energy_above_hull_meV_per_atom": 76, "magnetic_order": "ferromagnetic", "kind_of_order_is_decided_in_this_method": false}, "notes_on_the_results": {"notes": ["At Ba, Y and F, a coarser mesh of k-points may change the gradient by up to a quarter, or by 0.04 × 10²¹ V/m² where it is small.", "The remaining notes are on the crystal's structure and ground state.", "The magnetic order is undecided, since a rougher run with opposed spins, which are slight within the atomic spheres, ended near or below parallel spins and wasn't followed up.", "The ground state's Fermi level lies about 0.2 eV below a gap of about 7.3 eV, with 1 hole between them for every 12 atoms. The crystal's carriers and moments are those of holes in its anions' p bands. A functional without exact exchange spreads such holes too far, and so can a hybrid on the same symmetric structure. A real crystal would probably trap them, on single anions or in bonds between two, and not be a magnetic metal."]}, "run_times": {"this_property": ["r²SCAN single point with electric field gradients, 2 runs (12 atoms, spin-polarised): 35 s (432 k-points) and 55 s (972 k-points) on 16 vCPUs (Intel Xeon)."]}}